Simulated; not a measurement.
{"formula": "HfTi2Pt4Sb4", "space_group": "I-42m", "property": "effective masses", "method": {"name": "r²SCAN without spin–orbit coupling or phonons, as the bare bands' conductivity masses, averaged over each edge's carriers at 300 K", "program": "The DFT code and BoltzTraP2 26.3.1", "known_error": "In our tests against HSE06 with spin–orbit coupling, r²SCAN's mean masses were 8% off for the electrons of 12 semiconductors and 13% off for the holes of nine, which were mostly too light."}, "notes": ["A carrier's mass is the harmonic mean over directions.", "The distance to the next band is the least at one k-point, among the states within 0.1 eV of the edge.", "Spin–orbit coupling on its heavy atoms can change the masses markedly.", "Coordinates of k are in the reciprocal axes of the conventional cell.", "The remaining notes are on the crystal's structure and ground state.", "With spin–orbit coupling a gap in r²SCAN is usually too narrow, so it needn't be nearer the real one than the gap without."], "caution": "Some of these results are doubtful; see the notes after them.", "values": {"electron_mass_mₑ": 1.0, "electron_masses_by_direction_mₑ": {"in the ab plane": 1.9, "along c": 0.53}, "electron_density_of_states_mass_mₑ": 1.1, "effective_density_of_conduction_states_at_300_K_per_cm3": 2.9e+19, "conduction_bottom_at": "zone-boundary point k = (0, 0, 1)", "distance_to_the_next_conduction_band_eV": 0.14, "hole_mass_mₑ": 1.0, "hole_masses_by_direction_mₑ": {"in the ab plane": 0.96, "along c": 1.2}, "hole_density_of_states_mass_mₑ": 3.3, "effective_density_of_valence_states_at_300_K_per_cm3": 1.5e+20, "valence_top_at": "Γ", "distance_to_the_next_valence_band_eV": 0.0}, "structure": {"cell": {"a": 6.268, "c": 12.271}, "sites": [["Hf", "2a", 0, 0, 0], ["Ti", "4d", 0, 0.5, 0.25], ["Pt", "8i", 0.2362, 0.2362, 0.1336], ["Sb", "4c", 0, 0.5, 0], ["Sb", "4e", 0, 0, 0.2663]], "relaxed_in": "r²SCAN", "starting_structure": "a calculated one from the Open Quantum Materials Database"}, "ground_state": {"method": "r²SCAN", "program": "dft", "energy_above_hull_meV_per_atom": 8, "magnetic_order": "none"}, "notes_on_the_results": {"notes": ["HSE06 puts the conduction bottom near k = (0.2, 0, 1), so the electrons' masses may differ from these.", "The remaining notes are on the crystal's structure and ground state.", "Without spin–orbit coupling, a narrow gap in r²SCAN of a compound of Sb, Te, Hg or Tl can be too wide as well as too narrow."]}, "run_times": {"this_property": ["r²SCAN single point with band energies (11 atoms, 36 k-points, bands at 30 k-points): 22 s on 4 vCPUs (AMD EPYC).", "r²SCAN single point with band energies, 5 runs (11 atoms, 36 k-points): from 24 s (bands at 261 k-points) to 41 s (bands at 320 k-points) on 16 vCPUs (AMD EPYC), summing to 2.8 min.", "BoltzTraP2, band interpolation and Boltzmann transport (11 atoms, 9 bands, 687 irreducible k-points): 23 s on 4 vCPUs (AMD EPYC).", "Together these used 48 vCPU-minutes."]}}